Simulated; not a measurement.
{"formula": "BaAgGaF6", "space_group": "P312", "property": "electric field gradients and quadrupole couplings", "method": {"name": "r²SCAN", "program": "dft", "known_error": "In our tests on 74 crystals, 83 quadrupole couplings of various elements lay typically 10% from the measured ones, and within 25% four times in five, though small ones can be far off."}, "notes": ["The gradients are for atoms at rest. Vzz is the tensor's principal value of largest size. A coupling is the size of eQVzz/h, for the isotope's tabulated quadrupole moment Q (Stone, IAEA, INDC(NDS)-0833, 2021).", "The remaining notes are on the crystal's structure and ground state.", "r²SCAN puts Cu's and Ag's filled d levels too high, so such a compound's gap is typically 1 to 2 eV too narrow, and can close."], "structure": {"cell": {"a": 5.794, "c": 5.236}, "sites": [["Ag", "1a", 0, 0, 0], ["Ba", "1d", "1/3", "2/3", 0.5], ["Ga", "1e", "2/3", "1/3", 0], ["F", "6l", 0.4003, 0.0627, 0.7918]], "relaxed_in": "r²SCAN", "starting_structure": "a calculated one from the Alexandria database"}, "values": {"sites": {"Ag": {"Vzz_1e21_V_per_m2": 6.04, "asymmetry": 0.0}, "Ba": {"Vzz_1e21_V_per_m2": -1.03, "asymmetry": 0.0, "isotope": "137Ba", "quadrupole_coupling_size_MHz": 5.88, "highest_NQR_line_MHz": 2.94}, "Ga": {"Vzz_1e21_V_per_m2": 0.09, "asymmetry": 0.0, "Vzz_axis": "along c", "isotope": "69Ga", "quadrupole_coupling_size_MHz": 0.373, "highest_NQR_line_MHz": 0.187}, "F": {"Vzz_1e21_V_per_m2": 7.82, "asymmetry": 0.54}}}, "ground_state": {"method": "r²SCAN", "program": "dft", "energy_above_hull_meV_per_atom": 51, "magnetic_order": "none"}, "notes_on_the_results": {"notes": ["By Löwdin's projections, Ga's p orbital along the axis of Vzz holds 0.36 electrons, and the two across it 0.38 each on average. These counts move charge from anions to cations, so they compare only between sites with like neighbours, and to about 0.03 electron. In our tests an imbalance of under 0.2 electron followed the gradient poorly."]}, "run_times": {"this_property": ["r²SCAN single point with electric field gradients (9 atoms, 7×7×7 k-mesh): 12 s on 4 vCPUs (AMD EPYC).", "r²SCAN single point (9 atoms, 7×7×7 k-mesh): 14 s on 4 vCPUs (AMD EPYC).", "Together these used 1.7 vCPU-minutes."]}}